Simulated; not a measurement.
{"reaction": "Ni(CO)3(thf) → Ni(CO)2(thf) + CO", "what": "Loss of CO from tricarbonyl(tetrahydrofuran)nickel as a neutral molecule, in the gas", "ligands": {"CO": "carbonyl", "thf": "tetrahydrofuran"}, "about": "Each species is calculated as one uncharged molecule in vacuum, in its lowest form found, whatever its form in a real solid, liquid or vapour. Molecules are chosen to fill series, and some have never been made.", "series": ["Loss of CO from Ni(CO)3Z (Z neutral) as a neutral molecule, in the gas"], "method": {"program": "The DFT code, in Gaussian basis sets, with all electrons and scalar relativity (X2C).", "structures": "Shapes, conformers and spins were searched with the learned potential OrbMol-v2. The lowest few of each spin were then relaxed in PBE0-D3(BJ), which also gave the harmonic vibrations. That used x2c-TZVPPall on C and H, and the energies' basis on other atoms.", "energies": "Single points on those structures, each with a search for lower electronic states, in x2c-TZVPPall (quadruple zeta from K on) with added diffuse functions, and with no counterpoise correction. Open shells are unrestricted, and so is a singlet where that lowers it. Each species has the spin that is lowest in ωB97M-V, which is the main method. ωB97M(2) is a double hybrid.", "CCSD(T)": "On restricted Hartree–Fock orbitals, in x2c-TZVPPall, plus MP2's change on going to x2c-QZVPPall with added diffuse functions. Hf to Hg instead have cc-pwCVTZ-PP and cc-pwCVQZ-PP, with core potentials. The valence is correlated, with any shells just under it, and the rest is frozen. It isn't extrapolated to a complete basis.", "thermal_terms": "An ideal gas at 1 bar, of rigid rotors with PBE0-D3(BJ)'s unscaled harmonic vibrations. The entropy of modes under about 100 cm⁻¹ is damped by Grimme's formula. Only one conformer counts, so entropies and free energies of floppy molecules are rough. All the methods share these terms, and the spin–orbit shift.", "charges_and_bond_orders": "Intrinsic charges and spin populations come from the DFT code's own form of intrinsic atomic orbitals, and bond orders are Wiberg–Mayer indices in similar orbitals.", "spin_orbit_coupling": "Only degenerate radicals' first-order lowering is counted, from their PBE0 orbitals, or for a free atom from the DFT code's built-in PBE atom."}, "check_against_measurements": "On 25 measured binding enthalpies of neutral ligands (mostly CO on transition metals, and amines and ethers on group 13), ωB97M-V is off by a mean of 13 kJ/mol (12%), and misses the marks that were set beforehand. Its changes between like molecules are 52% off, and 23 of the 27 clear ones have the right sign. The other methods' mean errors are PBE0-D3(BJ) 14% (a miss), r²SCAN-D4 17% (a miss), ωB97M(2) 27% (a miss), CCSD(T) 9.9% on 18. CCSD(T)'s leaves out 2 cases with a free Cu atom or opposed spins, withheld by a rule made after this check showed that such values can be far off.", "check_of_the_search": "Of 139 random reactions that were searched again, with 2.5 times the effort and other random starts, 0 of 263 species and 2 of 32 saddles came out over 4 kJ/mol lower. The largest fall in a barrier was 41 kJ/mol (13%). The reaction enthalpies moved by a mean of 0.1 kJ/mol (0.04%). That leaves out 1 whose repeat hadn't ended.", "products_less_reactants": {"enthalpy_at_298_K_kJ_per_mol": {"ωB97M-V": 91.0, "PBE0-D3(BJ)": 107.6, "r²SCAN-D4": 130.5, "ωB97M(2)": 128.4, "CCSD(T)": 114.2}, "agreement": "The 5 values agree on its sign. They span 40 kJ/mol, or 43% of ωB97M-V's.", "its_parts_kJ_per_mol": {"ωB97M-V electronic energy": 96.8, "spin–orbit shift": 0.0, "PBE0-D3(BJ) zero-point energy": -7.3, "heating to 298 K": 1.5}, "PBE0-D3(BJ)_entropy_at_298_K_J_per_mol_K": 144, "ωB97M-V_Gibbs_energy_at_1_bar_kJ_per_mol": {"298 K": 48, "500 K": 17, "700 K": -14}, "D3(BJ)_dispersion's_part_of_PBE0's_value_kJ_per_mol": 9.0}, "the_broken_bond_in_PBE0-D3(BJ)": {"ligand": "CO", "distances_Å": {"Ni–C": 1.779}, "bond_order": 0.72, "relaxed_force_constant_N_per_m": 245, "ligand's_intrinsic_charge_e": -0.22, "ligand's_Bader_charge_e": -0.19, "electronic_energy_to_part_the_unrelaxed_fragments_kJ_per_mol": 180, "their_relaxation_afterwards_kJ_per_mol": {"the rest": -66, "the ligand": -1}}, "ceilings_on_the_rate": {"method": "A rough ceiling, as no path was searched: the equilibrium constant, times the rate at which the two products would rejoin if every collision of hard spheres 5 Å across did so, and at most kT/h. A barrier to rejoining, a change of spin or the need to line up makes the real rate lower, perhaps by powers of ten. It's the forward rate alone, in the high-pressure limit, so a small molecule at a reactor's pressure can be far slower, and a surface far faster. The rates aren't checked against measurements, and an error of 10 kJ/mol changes one 8-fold at 300 °C. The methods share their entropies, whose error can be tenfold too, and isn't in the spread.", "200 °C": {"log10_of_the_rate_per_s": {"ωB97M-V": 7.5, "PBE0-D3(BJ)": 5.7, "r²SCAN-D4": 3.2, "ωB97M(2)": 3.4, "CCSD(T)": 5.0}, "spread_across_methods_in_powers_of_ten": 4.4, "in_ωB97M-V": {"set_by": "the products' parting", "ΔH_kJ_per_mol": 90, "log10_of_the_prefactor_of_exp(−ΔH/RT)_per_s": 17.4}}, "300 °C": {"log10_of_the_rate_per_s": {"ωB97M-V": 9.3, "PBE0-D3(BJ)": 7.8, "r²SCAN-D4": 5.7, "ωB97M(2)": 5.9, "CCSD(T)": 7.2}, "spread_across_methods_in_powers_of_ten": 3.6, "in_ωB97M-V": {"set_by": "the products' parting", "ΔH_kJ_per_mol": 89, "log10_of_the_prefactor_of_exp(−ΔH/RT)_per_s": 17.4}}, "400 °C": {"log10_of_the_rate_per_s": {"ωB97M-V": 10.6, "PBE0-D3(BJ)": 9.3, "r²SCAN-D4": 7.5, "ωB97M(2)": 7.7, "CCSD(T)": 8.8}, "spread_across_methods_in_powers_of_ten": 3.1, "in_ωB97M-V": {"set_by": "the products' parting", "ΔH_kJ_per_mol": 88, "log10_of_the_prefactor_of_exp(−ΔH/RT)_per_s": 17.4}}}, "species": [{"species": "Ni(CO)3(thf)", "name": "tricarbonyl(tetrahydrofuran)nickel", "formula": "C7H8NiO4", "spin": "singlet", "starts_relaxed": {"by the learned potential": 24, "by DFT, until clearly higher": 3}, "in_PBE0-D3(BJ)": {"bonds_to_the_centre": [{"ligand": "CO", "count": 3, "distances_Å": {"Ni–C": 1.779}, "bond_order": 0.72, "relaxed_force_constant_N_per_m": 245, "ligand's_intrinsic_charge_e": -0.22}, {"ligand": "thf", "count": 1, "distances_Å": {"Ni–O": 2.164}, "bond_order": 0.09, "relaxed_force_constant_N_per_m": 46, "ligand's_intrinsic_charge_e": 0.07}], "angles_degrees": {"C–Ni–C": [114], "C–Ni–O": [104, 105]}, "centre's_charge_e": {"intrinsic": 0.61, "Bader": 0.53}, "dipole_moment_D": 4.76, "highest_filled_level_eV": -6.61, "orbital_gap_eV": 5.17, "zero_point_energy_kJ_per_mol": 374.6, "entropy_at_298_K_J_per_mol_K": 504, "strongest_harmonic_infrared_bands_[cm⁻¹,km/mol]": [[481, 126], [956, 57], [2100, 2437], [2178, 141], [3024, 57]], "atoms_Å": "Ni 0.000 0.000 0.000; C -0.284 -0.821 -1.552; O -0.432 -1.266 -2.589; C -1.034 1.425 0.249; O -1.649 2.379 0.336; C 1.717 0.284 0.360; O 2.819 0.536 0.502; C -0.671 -3.404 2.737; C -1.179 -2.243 3.615; C -0.752 -0.998 2.849; O -0.664 -1.420 1.492; C -0.055 -2.706 1.528; H 0.063 -4.025 3.250; H -1.496 -4.048 2.434; H -0.756 -2.259 4.619; H -2.263 -2.279 3.710; H -1.462 -0.174 2.892; H 0.229 -0.636 3.179; H 1.029 -2.587 1.641; H -0.256 -3.191 0.574"}}, {"species": "Ni(CO)2(thf)", "name": "dicarbonyl(tetrahydrofuran)nickel", "formula": "C6H8NiO3", "spin": "singlet", "starts_relaxed": {"by the learned potential": 24, "by DFT, until clearly higher": 2}, "in_PBE0-D3(BJ)": {"bonds_to_the_centre": [{"ligand": "CO", "count": 2, "distances_Å": {"Ni–C": 1.735}, "bond_order": 0.9, "relaxed_force_constant_N_per_m": 300, "ligand's_intrinsic_charge_e": -0.26}, {"ligand": "thf", "count": 1, "distances_Å": {"Ni–O": 2.008}, "bond_order": 0.15, "relaxed_force_constant_N_per_m": 95, "ligand's_intrinsic_charge_e": 0.09}], "angles_degrees": {"C–Ni–C": [122], "C–Ni–O": [119]}, "centre's_charge_e": {"intrinsic": 0.43, "Bader": 0.47}, "dipole_moment_D": 6.55, "highest_filled_level_eV": -5.97, "orbital_gap_eV": 4.67, "zero_point_energy_kJ_per_mol": 353.9, "entropy_at_298_K_J_per_mol_K": 450, "strongest_harmonic_infrared_bands_[cm⁻¹,km/mol]": [[532, 65], [927, 101], [1100, 57], [2059, 1609], [2136, 366]], "atoms_Å": "Ni 0.000 0.000 0.000; C 1.693 -0.138 -0.355; O 2.831 -0.125 -0.476; C -0.585 1.061 1.242; O -0.822 1.799 2.084; C -2.252 -2.354 -2.800; C -3.256 -2.263 -1.656; C -2.736 -1.074 -0.874; O -1.310 -1.096 -1.056; C -0.951 -2.015 -2.103; H -2.480 -1.610 -3.566; H -2.224 -3.334 -3.273; H -4.282 -2.120 -1.992; H -3.220 -3.167 -1.045; H -3.117 -0.128 -1.268; H -2.939 -1.119 0.195; H -0.216 -1.525 -2.741; H -0.491 -2.894 -1.645"}}, {"species": "CO", "name": "carbon monoxide", "formula": "CO", "smiles": "[C-]#[O+]", "spin": "singlet"}], "run_times": ["search over shapes, conformers and spins, with the learned potential OrbMol-v2, 3 runs (2 to 20 atoms): 11 to 80 s each on 4 vCPUs (AMD EPYC, Intel Xeon).", "PBE0-D3(BJ) relaxations and vibrations, in the DFT code, 2 runs (18 to 20 atoms): 290 to 606 s each on 8 vCPUs (AMD EPYC).", "single points in four functionals, with PBE0's charges and bond orders, in the DFT code, 2 runs (18 to 20 atoms): 138 to 195 s each on 8 vCPUs (AMD EPYC).", "PBE0-D3(BJ) relaxations and vibrations, in the DFT code (2 atoms): 6 s on 4 vCPUs (AMD EPYC).", "single points in four functionals, with PBE0's charges and bond orders, in the DFT code (2 atoms): 9 s on 4 vCPUs (AMD EPYC).", "CCSD(T) in a triple-zeta basis, and MP2 in a quadruple-zeta one, in the DFT code (20 atoms): 33 s on one H200.", "CCSD(T) in a triple-zeta basis, and MP2 in a quadruple-zeta one, in the DFT code (18 atoms): 537 s on 32 vCPUs (AMD EPYC).", "CCSD(T) in a triple-zeta basis, and MP2 in a quadruple-zeta one, in the DFT code (2 atoms): 3 s on 4 vCPUs (AMD EPYC).", "PBE0-D3(BJ) single points of the two unrelaxed fragments, in the DFT code (18 atoms): 28 s on 8 vCPUs (AMD EPYC)."]}